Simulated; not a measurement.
{"formula": "Y3Cu3Sb4", "space_group": "I-43d", "property": "surface energy and band edges", "of": {"face": "(1 1 0)", "termination": "half a plane of Sb, with YCu at 0.85 Å beneath it as cut"}, "method": {"name": "r²SCAN on a slab, with HSE06 for the band edges that are marked so", "program": "dft", "known_error": "In our tests on ten faces, ionisation energies were on average 0.4 eV off in HSE06 and 0.8 in r²SCAN, and up to 1.1 and 1.7 too low (MgO), and seven faces' affinities 0.3 and 0.4 eV off on average, and up to 0.9 and 1.2; the surface energy is untested."}, "notes": ["The band edges are the crystal's own, and leave out the face's states in the gap.", "The cut leaves half of one plane on each side, and a face that ends in a whole plane can have very different values.", "The cut breaks 18.5 Y–Sb (3.26 to 3.37 Å) and 6.2 Cu–Sb (2.65 Å) bonds per nm², besides 6.2 Y–Cu (2.93 Å) contacts, for the two new faces together.", "The slab is bare and stoichiometric. A learned potential (PET-OMat) chose its cut and starting positions, from which r²SCAN relaxed it, with its middle held. A reconstruction may have been missed.", "The values leave out spin–orbit coupling."], "caution": "Some of these results are doubtful; see the notes after them.", "structure": {"cell": {"a": 9.569}, "sites": [["Y", "12a", 0.375, 0, 0.25], ["Cu", "12b", 0.875, 0, 0.25], ["Sb", "16c", 0.0782, 0.0782, 0.0782]], "relaxed_in": "r²SCAN", "starting_structure": "a calculated one from the Materials Project", "slab": {"atoms": 60, "thickness_A": 20.3, "surface_cell": {"a": 8.29, "b": 8.29, "gamma": 109.5}}}, "values": {"surface_energy_J_per_m2": 1.11, "ionisation_energy_eV": 4.77, "electron_affinity_eV": 4.33, "ionisation_energy_hse06_eV": 4.93, "electron_affinity_hse06_eV": 4.3, "gap_at_face_eV": 0.17, "filled_surface_states_above_valence_top_eV": 0.16, "empty_surface_states_below_conduction_bottom_eV": 0.11, "tensile_surface_stress_averaged_over_directions_N_per_m": 1.5, "outer_atoms_move_out_from_slab_middle_A": {"Sb": -0.05}}, "ground_state": {"method": "r²SCAN", "program": "dft", "energy_above_hull_meV_per_atom": 8, "magnetic_order": "none"}, "notes_on_the_results": {"notes": ["Another cut of this face, which the learned potential puts about as low or lower, wasn't calculated to the end or failed a check.", "The remaining notes are on the crystal's structure and ground state.", "In r²SCAN, a gap as narrow as this crystal's is often half the real one, or less."]}, "run_times": {"this_property": ["The learned potential PET-OMat, first guess at the structure, which DFT may not use (20 atoms): 7 s on 4 vCPUs (AMD EPYC).", "The learned potential PET-OMat, screening and relaxations of candidate slabs, 3 runs (at most 128 atoms): from 83 s (1 face) to 4.0 min (7 faces) on 16 vCPUs, summing to 6.9 min.", "r²SCAN single point, 26 runs: from 26 s (60 atoms, 9 k-points, cell with vacuum) to 9.5 min (200 atoms, 6 k-points, cell with vacuum) on 16 vCPUs, summing to 87 min.", "r²SCAN single point, 4 runs: from 46 s (40 atoms, 4 k-points, cell with vacuum) to 72 s (20 atoms, 80 k-points) on 4 vCPUs, summing to 3.9 min.", "r²SCAN single point (200 atoms, 18 k-points, cell with vacuum): 11 min on 32 vCPUs (Intel Xeon).", "r²SCAN relaxation in a fixed cell, 9 runs (cell with vacuum): from 47 s (40 atoms, 9 k-points, 5 steps) to 6.5 min (120 atoms, 6 k-points, 7 steps) on 16 vCPUs (Intel Xeon), summing to 31 min.", "r²SCAN relaxation in a fixed cell (200 atoms, 6 k-points, cell with vacuum, 6 steps): 8.9 min on 32 vCPUs (Intel Xeon).", "HSE06 single point with band energies (20 atoms, 32 k-points, bands at 1 k-point): 91 s on 16 vCPUs (AMD EPYC).", "r²SCAN single point with band energies, 2 runs (20 atoms, bands at 1 k-point): 19 s (32 k-points) and 31 s (4×4×4 k-mesh) on 4 vCPUs (Intel Xeon).", "r²SCAN single point with band energies, 2 runs (cell with vacuum): 2.6 min (60 atoms, 16 k-points, bands at 20 k-points) and 5.8 min (100 atoms, 9 k-points, bands at 12 k-points) on 16 vCPUs (Intel Xeon).", "r²SCAN single point with band energies (200 atoms, 6 k-points, bands at 10 k-points, cell with vacuum): 18 min on 32 vCPUs (Intel Xeon).", "HSE06 single point, 3 runs (cell with vacuum): from 65 s (40 atoms, 4 k-points) to 12 min (60 atoms, 6 k-points) on 16 vCPUs, summing to 17 min.", "Together these used 61 vCPU-hours.", "These runs were for 8 cuts of its faces together."]}}